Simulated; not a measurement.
{"formula": "Al", "space_group": "Pm-3n", "property": "Bader charges", "method": {"name": "r²SCAN, with Bader's analysis of the density", "program": "our DFT code", "known_error": "In our tests on over 100 crystals, our DFT code's and VASP's mean charges of an element differed by 0.01 e in the median, and by about 0.3 e at most, in perchlorates, where our DFT code's match a calculation with all the electrons."}, "notes": ["A Bader charge is not an oxidation state: in a salt it's usually smaller, and in an alloy it also counts how the atoms share the space.", "Our own script averages the atoms' charges, and gives any maximum of the density on a bond between two like atoms of a non-metal or metalloid to those atoms.", "Electrons between the atoms, as in an electride, count as an atom's unless the density has a maximum there."], "caution": "The crystal's structure or ground state is in some doubt; see the notes after the results.", "structure": {"cell": {"a": 5.073}, "sites": [["Al", "2a", 0, 0, 0], ["Al", "6c", 0.25, 0, 0.5]], "relaxed_in": "r²SCAN", "starting_structure": "a calculated one from the Open Quantum Materials Database"}, "values": {"mean_charges_e": {"Al": 0.0}, "mean_basin_volumes_Å3": {"Al": 16.3}}, "ground_state": {"method": "r²SCAN", "program": "our DFT code", "energy_above_hull_meV_per_atom": 93, "magnetic_order": "none"}, "notes_on_the_results": {"notes": ["The remaining notes are on the crystal's structure and ground state.", "Another structure of this formula, a measured one (COD 9012002) in space group Fm-3m, lies 92 meV per atom below the crystal."]}, "run_times": {"this_property": ["Our DFT code, r²SCAN single point with Bader charges (8 atoms, 686 k-points): 23 s on 4 vCPUs (Intel Xeon)."]}}